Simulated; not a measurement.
{"formula": "Ce3BeCrS7", "space_group": "P6_3", "property": "surface energy and band edges", "of": {"face": "(1 0 -1 0)", "terminations": ["S, with 2 Cr at 1.18 Å beneath it as cut", "S, with S at 0.23 Å and Ce at 0.54 Å beneath it as cut"]}, "method": {"name": "r²SCAN on a slab", "program": "dft", "known_error": "We haven't tested such a face's values against measurement."}, "notes": ["The slab was started in the crystal's magnetic order, and no other was tried at the face.", "Its f electrons can settle in other orbitals than the crystal's, which isn't checked directly. In our tests that moved a metal's surface energy by about 0.1 J/m², and made an oxide's far too high.", "The surface stress is rough: in our test on one face of a metal, it went from 0.8 to 1.9 N/m with the mesh and the thickness.", "The moments are sizes, for each element's outermost atoms, however deep those lie. Each is within a sphere whose radius is about 0.4 of its atom's shortest bond, so a change in that bond at the face changes the value by that alone.", "The cut isn't flat, but goes round some atoms.", "The slab's two sides differ, so its energy and stress are their means, and any pair of numbers is in the order of the terminations.", "The slab's atoms weren't shaken in DFT, so any distortion that orders the orbitals at the face may have been missed. In our tests with a U on six faces whose ions have a choice of orbitals, shaking lowered two surface energies, by 12 and 23%.", "The slab is bare and stoichiometric. A learned potential (PET-OMat) chose its cut and starting positions, from which r²SCAN relaxed it, with its middle held. A reconstruction may have been missed.", "The remaining notes are on the crystal's structure and ground state.", "r²SCAN leaves the 4f electron of trivalent Ce at the Fermi level, which can make an insulator a metal. A partly filled 4f shell has several states in r²SCAN, and a calculation can end in one that is up to 0.1 eV per atom above the lowest.", "Beside the open 4f shell of trivalent Ce, Eu or Yb, the gap in r²SCAN usually opens at the 4f levels, and was 4 to 8 times too narrow in our tests on five oxides.", "r²SCAN can choose the wrong magnetic order, or give one to a crystal that really has none."], "caution": "Some of these results are doubtful; see the notes after them.", "values": {"mean_surface_energy_J_per_m2": 0.9, "ionisation_energy_eV": null, "electron_affinity_eV": null, "work_function_eV": [5.15, 4.71], "mean_tensile_surface_stress_averaged_over_directions_N_per_m": 0.6, "outer_atoms_move_out_from_slab_middle_A": [{"S": -0.16}, {"S": -0.36}], "moment_within_spheres_of_topmost_atoms_μB": [{"Cr": 2.95, "Ce": 0.79}, {"Cr": 2.66, "Ce": 0.81}], "their_moment_within_spheres_in_the_crystal_μB": [{"Cr": 2.67, "Ce": 0.97}, {"Cr": 2.67, "Ce": 0.97}]}, "structure": {"cell": {"a": 10.032, "c": 5.989}, "sites": [["Ce", "6c", 0.1442, 0.3905, 0], ["Be", "2b", "1/3", "2/3", 0.4126], ["Cr", "2a", 0, 0, 0.309], ["S", "2b", "1/3", "2/3", 0.7639], ["S", "6c", 0.0829, 0.2185, 0.5622], ["S", "6c", 0.1093, 0.5889, 0.2836]], "relaxed_in": "r²SCAN", "starting_structure": "a calculated one from the Materials Project", "slab": {"atoms": 48, "thickness_A": 17.4, "surface_cell": {"a": 5.99, "b": 10.03, "gamma": 90.0}}}, "ground_state": {"method": "r²SCAN", "program": "dft", "energy_above_hull_meV_per_atom": 23, "magnetic_order": "ferrimagnetic", "kind_of_order_is_decided_in_this_method": false}, "notes_on_the_results": {"notes": ["Those differ slightly, which adds to the error of any difference between the runs, and can by itself fail a check.", "The slab has no gap. That may be because its faces have states of their own or charge passes between them, but also because its d or f electrons have filled other orbitals than in the crystal, so all its values are doubtful.", "A thicker slab gave no result, so no band edges are given, and its other values are from one thin slab alone. A run needed more time or memory than it was given.", "The cut breaks 11.7 Ce–S (2.94 to 3.03 Å) and 6.7 Cr–S (2.42 to 2.45 Å) bonds per nm², besides 1.7 Ce–S (3.69 Å) contacts, for the two new faces together.", "Another cut of this face gives 0.98 J/m².", "The remaining notes are on the crystal's structure and ground state.", "The magnetic order is undecided, since the lowest states are too close to rank with confidence.", "In its magnetic order, a distortion shifts atoms by up to 0.01 Å, which is averaged out in the structure that is given."]}, "run_times": {"this_property": ["The learned potential PET-OMat, first guess at the structure, which DFT may not use (24 atoms): 11 s on 4 vCPUs (AMD EPYC).", "The learned potential PET-OMat, screening and relaxations of candidate slabs, 5 runs: from 73 s (at most 96 atoms, 1 face) to 4.8 min (at most 96 atoms, 12 faces) on 16 vCPUs, summing to 13 min.", "r²SCAN single point, 20 runs (spin-polarised): from 81 s (24 atoms, 60 k-points) to 26 min (144 atoms, 9 k-points, cell with vacuum) on 16 vCPUs, summing to 2.7 h.", "r²SCAN single point, 8 runs (spin-polarised): from 9.3 min (48 atoms, 240 k-points) to 71 min (144 atoms, 30 k-points, cell with vacuum) on 32 vCPUs, summing to 4.4 h.", "r²SCAN relaxation in a fixed cell, 9 runs (spin-polarised, cell with vacuum): from 3.8 min (48 atoms, 12 k-points, 8 steps) to 41 min (72 atoms, 8 k-points, 12 steps) on 16 vCPUs, summing to 2.1 h.", "r²SCAN relaxation in a fixed cell, 3 runs (16 k-points, spin-polarised, cell with vacuum): from 17 min (96 atoms, 6 steps) to 83 min (144 atoms, 14 steps) on 32 vCPUs, summing to 2.0 h.", "r²SCAN single point with band energies, 2 runs (30 k-points, bands at 14 k-points, spin-polarised, cell with vacuum): 31 min (120 atoms) and 34 min (144 atoms) on 32 vCPUs (AMD EPYC).", "r²SCAN single point with band energies, 2 runs (bands at 22 k-points, spin-polarised, cell with vacuum): 10 min (72 atoms, 15 k-points) and 14 min (96 atoms, 10 k-points) on 16 vCPUs (AMD EPYC).", "HSE06 single point with band energies, with its SCF unconverged, 2 runs (24 atoms, 16 k-points, bands at 3 k-points, spin-polarised): 2.0 to 2.8 min each on 16 vCPUs (AMD EPYC).", "PBEsol+U single point, with its SCF unconverged, 2 runs (24 atoms, 9 k-points, spin-polarised): 6.6 to 8.8 min each on 4 vCPUs (AMD EPYC).", "PBEsol+U single point (24 atoms, 9 k-points, spin-polarised): 9.2 min on 16 vCPUs (AMD EPYC).", "PBEsol+U single point (24 atoms, 9 k-points, spin-polarised): 37 s on 4 vCPUs (AMD EPYC).", "PBEsol+U search for the lowest filling of the orbitals (24 atoms, 9 k-points, spin-polarised, light settings): 7.9 min on 4 vCPUs (AMD EPYC).", "HSE06 single point with band energies (24 atoms, 16 k-points, bands at 3 k-points, spin-polarised): 22 min on 32 vCPUs (AMD EPYC).", "r²SCAN single point with band energies (24 atoms, 16 k-points, bands at 1 k-point, spin-polarised): 11 min on 4 vCPUs (AMD EPYC).", "r²SCAN single point with band energies (24 atoms, 36 k-points, bands at 1 k-point, spin-polarised): 6.3 min on 16 vCPUs (AMD EPYC).", "HSE06 single point, with its SCF unconverged, 4 runs (72 atoms, spin-polarised, cell with vacuum): from 33 min (3 k-points) to 56 min (4 k-points) on 32 vCPUs (Intel Xeon), summing to 3.0 h.", "HSE06 single point, with its SCF unconverged, 2 runs (48 atoms, 6 k-points, spin-polarised, cell with vacuum): 18 to 25 min each on 16 vCPUs (AMD EPYC).", "r²SCAN relaxation in a fixed cell, with its SCF unconverged, 2 runs (72 atoms, 28 k-points, spin-polarised, cell with vacuum): 2.8 to 4.3 h each on 16 vCPUs (AMD EPYC).", "r²SCAN relaxation in a fixed cell, out of memory (72 atoms, 28 k-points, spin-polarised, cell with vacuum): 6 s on 32 vCPUs (Intel Xeon).", "r²SCAN single point, with its SCF unconverged, 3 runs (spin-polarised): from 15 min (24 atoms, 396 k-points) to 68 min (72 atoms, 36 k-points, cell with vacuum) on 16 vCPUs (AMD EPYC), summing to 98 min.", "r²SCAN single point, 3 runs (spin-polarised): from 25 min (24 atoms, 396 k-points) to 2.2 h (72 atoms, 9 k-points, cell with vacuum) on 32 vCPUs (AMD EPYC), summing to 4.5 h.", "r²SCAN single point (24 atoms, 54 k-points, spin-polarised): 9.3 min on 16 vCPUs (AMD EPYC).", "Together these used 740 vCPU-hours.", "These runs were for 7 cuts of its faces together."]}}